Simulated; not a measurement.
{"formula": "CsUIrS3", "space_group": "Cmcm", "property": "magnetic ground state among collinear orders", "method": {"name": "r²SCAN+rVV10", "program": "dft", "known_error": "On compounds of Ce, Yb and the actinides in our tests, it told rightly whether a magnet has a net moment or is an antiferromagnet in 29 of 41, and gave moments to 30 of 43 that have no magnetic order. Its competing phases and elements may have used any of our builds. Put on one zero, their energies agreed within 0.13 meV per atom in nine of ten, but about one magnetic run in fifty ended in another state."}, "notes": ["The moments are spins alone, and a site's is that within a sphere whose radius is about 0.4 of its atom's shortest bond.", "A label such as S1 counts that element's sites, in the structure's order.", "The values with spin–orbit coupling rest on a further run, with no atom moved and the spins started along c. All the others leave it out. A small change in an actinide's spin doesn't show that the coupling matters little.", "A partly filled 5f shell has several states in r²SCAN, and a calculation can end in one that is up to 0.1 eV per atom above the lowest, with another gap and another ranking of the magnetic orders.", "The moments on uranium are the spins alone, without the orbital moment, which opposes the spin and is usually as large or larger. The real moments on uranium, and their order, may be quite different, or they may vanish.", "r²SCAN puts the filled 5f levels of uranium too high and the empty ones too low, which can close a gap.", "r²SCAN+rVV10 can give a metal moments that are too large, or that the real one lacks, and can choose the wrong order."], "caution": "Some of these results are doubtful; see the notes after them.", "values": {"magnetic_order": "antiferromagnetic", "kind_of_order_is_decided_in_this_method": false, "net_moment_μB_per_formula_unit": 0.0, "site_moments_μB": {"U": [1.39, -1.39], "Ir": [0.14, -0.14], "S1": [0.04, -0.04], "S2": [0.07, -0.07]}, "with_spin_orbit": {"sizes_of_spin_moments_μB": {"U": 1.19, "Ir": 0.18}}, "without_it_on_the_same_k_points": {"sizes_of_spin_moments_μB": {"U": 1.39, "Ir": 0.11}}, "list_of_orders": [{"order": "the ground state's order (spins opposed in none of the U–U pairs at 3.68 Å, none at 5.06 Å and all at 8.12 Å)", "energy_meV_per_magnetic_atom": -0.4}, {"order": "parallel spins", "energy_meV_per_magnetic_atom": 0}, {"order": "spins opposed in none of the U–U pairs at 3.68 Å, all at 5.06 Å and all at 8.12 Å", "energy_meV_per_magnetic_atom": 10.2}, {"order": "spins opposed in none of the U–U pairs at 3.68 Å, all at 5.06 Å and none at 8.12 Å", "energy_meV_per_magnetic_atom": 10.4}]}, "structure": {"cell": {"a": 3.682, "b": 15.824, "c": 10.121}, "sites": [["Cs", "4c", 0, 0.2593, 0.25], ["U", "4a", 0, 0, 0], ["Ir", "4c", 0, 0.5303, 0.25], ["S", "4c", 0, 0.9428, 0.25], ["S", "8f", 0, 0.38, 0.558]], "relaxed_in": "r²SCAN+rVV10", "starting_structure": "a calculated one from the Alexandria database"}, "ground_state": {"method": "r²SCAN+rVV10", "program": "dft", "energy_above_hull_meV_per_atom": 96}, "notes_on_the_results": {"notes": ["By their coarse meshes of k-points, the list's energies can be several meV off.", "The magnetic order is undecided, since the lowest states are too close to rank with confidence. One of them has a net moment of 1.2 μB per formula unit, and the values are for another. Spins are parallel out to 7.36 Å, and opposed in all of the U–U pairs at 8.12 Å and in none at 8.94 Å. The spins form alternating (010) layers, 7.9 Å apart. The pairs that S bridges at over 140° are U–S–U at 5.06 Å (141°), all parallel.", "This is the lowest state found from 12 collinear starts. The list's distances and energies, per U, are from rougher runs with fewer k-points, on the structure relaxed from parallel spins. With the full k-points, and relaxed only where that promised a gain, this state lies 0.3 meV per U below parallel spins. Relaxing this order promised next to no gain, so its structure is the one to which the parallel start relaxed. The list leaves out further states, from +13.6 up."]}}